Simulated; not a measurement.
{"formula": "InAlSb2", "space_group": "R3m", "property": "surface energy and band edges", "of": {"face": "(0 0 0 1)", "terminations": ["half a plane of In, with Sb at 2.82 Å beneath it as cut", "half a plane of In, with Sb at 1.03 Å beneath it as cut"]}, "method": {"name": "r²SCAN+rVV10 on a slab", "program": "dft"}, "notes": ["The cut leaves half of one plane on each side, and a face that ends in a whole plane can have very different values.", "The cut breaks 11.5 In–Sb (2.78 to 2.82 Å) bonds per nm², for the two new faces together.", "The slab's two sides differ, so its energy and stress are their means, and any pair of numbers is in the order of the terminations.", "The slab is bare and stoichiometric. A learned potential (PET-OMat) chose its cut.", "The values leave out spin–orbit coupling.", "The remaining notes are on the crystal's structure and ground state.", "Without spin–orbit coupling, a narrow gap in r²SCAN+rVV10 of a compound of Sb, Te, Hg or Tl can be too wide as well as too narrow.", "With spin–orbit coupling a gap in r²SCAN+rVV10 is usually too narrow, so it needn't be nearer the real one than the gap without."], "caution": "Some of these results are doubtful; see the notes after them.", "structure": {"cell": {"a": 4.48, "c": 21.959}, "sites": [["In", "3a", 0, 0, 0], ["Al", "3a", 0, 0, 0.4989], ["Sb", "3a", 0, 0, 0.1285], ["Sb", "3a", 0, 0, 0.6199]], "relaxed_in": "r²SCAN+rVV10", "starting_structure": "a calculated one from the Alexandria database", "slab": {"atoms": 24, "thickness_A": 22.0, "surface_cell": {"a": 4.48, "b": 7.76, "gamma": 90.0}}}, "values": {"mean_surface_energy_J_per_m2": null, "ionisation_energy_eV": null, "electron_affinity_eV": null}, "ground_state": {"method": "r²SCAN+rVV10", "program": "dft", "energy_above_hull_meV_per_atom": 15, "magnetic_order": "none"}, "notes_on_the_results": {"notes": ["As cut, the slab has an electric field inside, from a polar cut or from charge that passes between its sides, and it wasn't relaxed. Another termination of this face needn't have one. Such a field tilts a slab's levels, and makes its energy depend on its thickness. So its figures are unreliable, and none is given as a value.", "The remaining notes are on the crystal's structure and ground state.", "The crystal lies 15 meV per atom above another structure of this formula, one from Alexandria in space group I-42d."], "on_the_method": {"known_error": "None applies, since it gives no value."}}, "run_times": {"this_property": ["The learned potential PET-OMat, first guess at the structure, which DFT may not use (4 atoms): 5 s on 4 vCPUs (AMD EPYC).", "The learned potential PET-OMat, screening and relaxations of candidate slabs, 5 runs (at most 128 atoms): from 26 s (1 face) to 2.4 min (12 faces) on 16 vCPUs, summing to 5.2 min.", "r²SCAN+rVV10 relaxation in a fixed cell, 4 runs (cell with vacuum): from 35 s (28 atoms, 9 k-points, 4 steps) to 59 s (40 atoms, 10 k-points, 6 steps) on 16 vCPUs (AMD EPYC), summing to 3.0 min.", "r²SCAN+rVV10 single point, 20 runs: from 18 s (28 atoms, 8 k-points, cell with vacuum) to 3.5 min (48 atoms, 49 k-points, cell with vacuum) on 16 vCPUs (AMD EPYC), summing to 19 min.", "r²SCAN+rVV10 single point, 7 runs: from 13 s (4 atoms, 256 k-points) to 75 s (4 atoms, 1,547 k-points) on 4 vCPUs (AMD EPYC), summing to 3.3 min.", "r²SCAN+rVV10 single point with band energies, 2 runs (40 atoms, cell with vacuum): 82 s (16 k-points, bands at 20 k-points) and 83 s (21 k-points, bands at 21 k-points) on 16 vCPUs (AMD EPYC).", "r²SCAN+rVV10 single point with band energies, 2 runs (4 atoms, bands at 1 k-point): 7 s (108 k-points) and 9 s (196 k-points) on 4 vCPUs (AMD EPYC).", "HSE06 single point (4 atoms, 108 k-points): 9 s on 16 vCPUs (AMD EPYC).", "HSE06 single point, 2 runs (28 atoms, cell with vacuum): 11 min (9 k-points) and 14 min (8 k-points) on 16 vCPUs (AMD EPYC).", "Together these used 15 vCPU-hours.", "These runs were for 7 cuts of its faces together."]}}